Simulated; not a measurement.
{"formula": "BaV13O18", "space_group": "P1", "property": "surface energy and band edges", "of": {"face": "(2 -3 2)", "terminations": ["BaV13O18, with BaV13O18 at 2.08 Å beneath it as cut", "BaV13O18, with BaV13O18 at 2.08 Å beneath it as cut"]}, "method": {"name": "r²SCAN+U (U = 1 eV on V) on a slab", "program": "dft", "known_error": "We haven't tested such a face's values against measurement."}, "notes": ["The slab was started in the crystal's magnetic order, and no other was tried at the face.", "The moments are sizes, for each element's outermost atoms, however deep those lie. Each is within a sphere whose radius is about 0.4 of its atom's shortest bond, so a change in that bond at the face changes the value by that alone.", "The cut breaks 15.6 V–O (1.98 to 2.17 Å), 4.8 Ba–O (2.93 to 3.12 Å) and 0.6 V–V (2.75 Å) bonds per nm², for the two new faces together.", "The slab's two sides end in the same planes, but their atoms may lie differently, so its energy and stress are their means, and any pair of numbers has one for each.", "The slab is bare and stoichiometric. A learned potential (PET-OMat) chose its cut and starting positions, from which r²SCAN+U relaxed it, with its middle held. A reconstruction may have been missed.", "The remaining notes are on the crystal's structure and ground state.", "In our tests on oxides, the gap in r²SCAN with a U missed measured ones by 0.5 eV on average, and was about as often too wide as too narrow.", "r²SCAN+U can choose the wrong magnetic order, or give one to a crystal that really has none.", "With a U, an order of the d orbitals can distort a crystal far more than it really does."], "caution": "Some of these results are doubtful; see the notes after them.", "values": {"mean_surface_energy_J_per_m2": 1.21, "ionisation_energy_eV": null, "electron_affinity_eV": null, "mean_tensile_surface_stress_averaged_over_directions_N_per_m": 1.8, "outer_atoms_move_out_from_slab_middle_A": [{"O": {"least": -0.1, "greatest": 0.16}, "V": {"least": -0.16, "greatest": 0.0}, "Ba": -0.31}, {"O": {"least": -0.16, "greatest": 0.18}, "V": {"least": -0.21, "greatest": 0.02}, "Ba": -0.29}], "moment_within_spheres_of_topmost_atoms_μB": [{"V": {"least": 1.49, "greatest": 2.12}}, {"V": 2.02}], "their_moment_within_spheres_in_the_crystal_μB": [{"V": {"least": 1.49, "greatest": 1.82}}, {"V": 1.82}]}, "structure": {"cell": {"a": 7.206, "b": 7.786, "c": 7.819, "alpha": 110.62, "beta": 108, "gamma": 107.72}, "sites": [["Ba", "1a", 0, 0, 0], ["V", "1a", 0.0746, 0.5135, 0.1892], ["V", "1a", 0.1265, 0.1902, 0.678], ["V", "1a", 0.2408, 0.5767, 0.6336], ["V", "1a", 0.3344, 0.9506, 0.5731], ["V", "1a", 0.4005, 0.631, 0.0529], ["V", "1a", 0.4381, 0.3217, 0.5113], ["V", "1a", 0.4989, 0.0068, 0.9941], ["V", "1a", 0.5611, 0.6787, 0.4844], ["V", "1a", 0.6002, 0.3536, 0.9406], ["V", "1a", 0.6676, 0.0577, 0.4292], ["V", "1a", 0.767, 0.4247, 0.3628], ["V", "1a", 0.8735, 0.802, 0.3085], ["V", "1a", 0.9229, 0.4865, 0.8047], ["O", "1a", 0.051, 0.6692, 0.4514], ["O", "1a", 0.1141, 0.3775, 0.9379], ["O", "1a", 0.1628, 0.0626, 0.4215], ["O", "1a", 0.226, 0.7314, 0.8949], ["O", "1a", 0.2608, 0.4354, 0.375], ["O", "1a", 0.3097, 0.0968, 0.835], ["O", "1a", 0.3834, 0.7845, 0.3258], ["O", "1a", 0.4087, 0.4562, 0.7836], ["O", "1a", 0.4994, 0.8294, 0.7223], ["O", "1a", 0.503, 0.1729, 0.2738], ["O", "1a", 0.5882, 0.5374, 0.2093], ["O", "1a", 0.6197, 0.2158, 0.6671], ["O", "1a", 0.6652, 0.8996, 0.1633], ["O", "1a", 0.7423, 0.5656, 0.6186], ["O", "1a", 0.7855, 0.2624, 0.1064], ["O", "1a", 0.827, 0.9378, 0.566], ["O", "1a", 0.8821, 0.6208, 0.0478], ["O", "1a", 0.9563, 0.3324, 0.5471]], "relaxed_in": "r²SCAN+U (U = 1 eV on V)", "starting_structure": "a measured one from the Crystallography Open Database", "slab": {"atoms": 256, "thickness_A": 16.6, "surface_cell": {"a": 12.16, "b": 14.81, "gamma": 112.5}}}, "ground_state": {"method": "r²SCAN+U", "program": "dft", "energy_above_hull_meV_per_atom": 2, "magnetic_order": "ferrimagnetic", "kind_of_order_is_decided_in_this_method": false}, "notes_on_the_results": {"notes": ["Once relaxed, the slab seems to have an electric field inside, which tilts its levels from one face to the other. So its levels are unreliable, and aren't given as values.", "In the slab's middle, the orbitals that have a U started from the crystal's own filling. Near its faces they went on from a thinner slab's, which had started from that too. The free atoms were slightly shaken. Some or all of the outer V ions ended in another filling than the crystal's. The outer ions' other fillings weren't searched, and one may lie lower.", "The remaining notes are on the crystal's structure and ground state.", "Its volume ends 7% larger than in the measured structure from which it began, which is beyond the usual error.", "The crystal's relaxation began in space group R-3 with 32 atoms in the primitive cell, and didn't keep that symmetry.", "The magnetic order is undecided, since the runs disagree on how the lowest states rank."]}, "run_times": {"this_property": ["The learned potential PET-OMat, first guess at the structure, which DFT may not use (32 atoms): 10 s on 4 vCPUs (AMD EPYC).", "The learned potential PET-OMat, screening and relaxations of candidate slabs, 6 runs: from 9 s (at most 96 atoms) to 5.5 min (at most 96 atoms, 12 faces) on 16 vCPUs (AMD EPYC), summing to 13 min.", "r²SCAN+U single point, 5 runs (spin-polarised, cell with vacuum): from 12 min (256 atoms, 6 k-points) to 3.9 h (256 atoms, 20 k-points) on 32 vCPUs, summing to 7.2 h.", "r²SCAN+U single point, 5 runs (spin-polarised): from 63 s (32 atoms, 102 k-points) to 7.1 min (32 atoms, 640 k-points) on 16 vCPUs (AMD EPYC), summing to 17 min.", "r²SCAN+U single point, out of memory, 2 runs (20 k-points, spin-polarised, cell with vacuum): 22 s (256 atoms) and 31 s (288 atoms) on 32 vCPUs.", "r²SCAN+U relaxation in a fixed cell, 2 runs (4 k-points, spin-polarised, cell with vacuum): 16 min (160 atoms, 13 steps) and 21 min (256 atoms, 8 steps) on 32 vCPUs (AMD EPYC).", "r²SCAN+U relaxation in a fixed cell (32 atoms, 102 k-points, spin-polarised, 7 steps): 2.6 min on 16 vCPUs (AMD EPYC).", "r²SCAN+U single point with band energies (256 atoms, 6 k-points, bands at 14 k-points, spin-polarised, cell with vacuum): 23 min on 32 vCPUs (AMD EPYC).", "r²SCAN+U single point with band energies, 2 runs (32 atoms, bands at 1 k-point, spin-polarised): 20 s (3×3×3 k-mesh) and 43 s (4×4×4 k-mesh) on 16 vCPUs (AMD EPYC).", "HSE06 single point with band energies (32 atoms, 3×3×3 k-mesh, bands at 4 k-points, spin-polarised): 4.0 min on 16 vCPUs (AMD EPYC).", "Together these used 273 vCPU-hours.", "These runs were for 3 cuts of its faces together."]}}